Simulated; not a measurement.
{"formula": "C10H14N2NiO6", "space_group": "P2_1", "property": "refractive index and optical absorption", "method": {"name": "r²SCAN+rVV10 by independent particles, moved to HSE06's gap, without excitons, local fields, phonons or spin–orbit coupling", "program": "dft", "known_error": "We have no test on magnets, and in our tests on 54 other crystals with direct gaps over 1.2 eV, it missed the refractive index measured below the gap by 3% on average."}, "notes": ["In a magnet one shift for all transitions is crude, and those within an ion's own shell, which colour many such crystals, are missing. Local fields would lower the index and the absorption most for light polarised perpendicular to its layers. In our tests on four layered semiconductors, that index less the one within the layers was 0.2 to 0.6 too high, so a large birefringence may be half the real one, and a small one many times too small or of the wrong sign.", "The onsets share the error of HSE06's gap. In our tests on 44 magnetic insulators of 3d metals, HSE06 missed the measured gap, mostly an edge of absorption, by 0.7 eV on average, and was usually too wide.", "Coordinates of k are in the reciprocal axes of the conventional cell.", "The remaining notes are on the crystal's structure and ground state.", "Without a U, the gap in r²SCAN+rVV10 of a compound with moments on an open d shell can be several times too narrow.", "r²SCAN+rVV10 can choose the wrong magnetic order, or give one to a crystal that really has none."], "caution": "Some of these results are doubtful; see the notes after them.", "values": {"refractive_index_at_long_wavelengths": 1.62, "electronic_permittivity": 2.62, "refractive_index_at_589_nm": 1.64, "refractive_index_at_589_nm_by_polarisation": {"along b": 1.59, "at 12° from a": 1.62, "at 19° from c": 1.71}, "birefringence_at_long_wavelengths": 0.11, "birefringence_at_589_nm": 0.122, "abbe_number": 37, "onset_of_direct_absorption_at_1_per_μm_eV": 4.2, "onset_above_band_gap_eV": 0.05, "onset_of_direct_absorption_at_10_per_μm_eV": 4.74, "direct_absorption_at_589_nm_per_μm": 0, "efficiency_of_an_ideal_solar_cell_0.5_μm_thick_by_direct_absorption_percent": 0.0}, "structure": {"cell": {"a": 5.913, "b": 11.79, "c": 9.178, "beta": 96.79}, "sites": [["N", "2a", 0.0263, 0, 0.1958], ["N", "2a", 0.0669, 0.032, 0.7519], ["H", "2a", 0.0449, 0.6649, 0.7429], ["H", "2a", 0.0603, 0.2762, 0.7388], ["H", "2a", 0.1365, 0.4724, 0.7973], ["H", "2a", 0.1892, 0.723, 0.2014], ["H", "2a", 0.2462, 0.1313, 0.2742], ["H", "2a", 0.2406, 0.4519, 0.3028], ["H", "2a", 0.248, 0.4837, 0.5713], ["H", "2a", 0.2413, 0.8998, 0.3478], ["H", "2a", 0.3178, 0.6473, -0.0122], ["H", "2a", 0.3773, 0.1135, 0.7861], ["H", "2a", 0.3993, 0.1515, 0.5225], ["H", "2a", 0.3844, 0.8234, 0.8987], ["H", "2a", 0.4278, 0.2322, 0.098], ["H", "2a", 0.4024, 0.5258, 0.03], ["Ni", "2a", 0.0392, 0.0242, 0.9711], ["C", "2a", 0.0641, 0.2828, 0.9666], ["C", "2a", 0.0664, 0.7923, 0.1861], ["C", "2a", 0.0747, 0.0731, 0.4527], ["C", "2a", 0.079, 0.0985, 0.2921], ["C", "2a", 0.1033, 0.4963, 0.347], ["C", "2a", 0.1063, 0.5151, 0.4962], ["C", "2a", 0.184, 0.9046, 0.23], ["C", "2a", 0.243, 0.0856, 0.7034], ["C", "2a", 0.2532, 0.1071, 0.5559], ["C", "2a", 0.3971, 0.9202, 0.1526], ["O", "2a", 0.0885, 0.3652, 0.0535], ["O", "2a", 0.1581, 0.188, 0.001], ["O", "2a", 0.2909, 0.5833, 0.0538], ["O", "2a", 0.3636, 0.962, 0.0222], ["O", "2a", 0.4096, 0.7453, 0.871], ["O", "2a", 0.416, 0.39, 0.7851]], "relaxed_in": "r²SCAN+rVV10", "starting_structure": "a measured one from the Crystallography Open Database"}, "ground_state": {"method": "r²SCAN+rVV10", "program": "dft", "energy_above_hull_meV_per_atom": 136, "magnetic_order": "antiferromagnetic"}, "notes_on_the_results": {"notes": ["Every transition is moved up by 1.52 eV, which makes the least direct gap 4.19 eV, as in HSE06. The band gap in HSE06 is 4.15 eV, and without phonons nothing is absorbed between the two.", "The transition across r²SCAN+rVV10's least direct gap, at the zone-boundary point k = (0.5, 0.5, 0), is weak: its Kane energy 2|p|²/m is 0.08 eV, as a mean over polarisations. The first transition at that point whose mean Kane energy is 1 eV or more lies 2.09 eV higher.", "Some polarisation reaches 1 per μm at 4.19 eV, but from 4.42 to 4.61 eV none does, and only at 5.28 eV do they all. The first polarisation lies at 15° from c and the last at 8° from c, 7° apart. In between, the strongest absorption falls back to 0.00 per μm, at 4.53 eV.", "Up to 11 eV, the mean ε₂, smoothed by 0.1 eV, has 5 peaks, of which the lowest in energy and the most prominent are 0.59 at 4.8 eV, 3.4 at 7.0 eV, 1.2 at 8.4 eV and 1.5 at 10.6 eV.", "A weaker band lies below the main absorption, and the onset at 1 per μm may be either's."]}, "run_times": {"this_property": ["HSE06 single point with band energies (66 atoms, 12 k-points, bands at 6 k-points, spin-polarised): 78 s on 32 vCPUs (AMD EPYC).", "r²SCAN+rVV10 single point with independent-particle optics (66 atoms, 60 k-points, 30-point k-mesh for the optics, 284 bands, k·p interpolation between the k-points, spin-polarised): 3.2 min on 16 vCPUs (AMD EPYC).", "r²SCAN+rVV10 single point with independent-particle optics (66 atoms, 60 k-points, 1 k-point for the optics, 102 empty bands, spin-polarised): 4.5 min on 16 vCPUs (AMD EPYC).", "Together these used 2.8 vCPU-hours."]}}